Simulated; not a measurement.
{"property": "core-level binding energies and their shifts (XPS)", "surface": "bare Ta(110)", "species": "SiH3(NiPr2) ((diisopropylamino)silane), after a reaction on the surface. It is split into C6H14NSi (bonded to the surface's Ta) and 3 × H (bonded to the surface's Ta). Within the adsorbate 3 Si–H bonds opened.", "structure_from": "r²SCAN+rVV10 in our DFT code relaxed it, after a search with a learned potential. That search was for the whole adsorbate and met this product on the way, so other products may lie lower, and the barrier to it wasn't calculated. In that functional it lies at -5.67 eV from the clean slab and the free adsorbate.", "series": ["Core levels of the products of the adsorption of the monoaminosilanes on bare Ta(110), changing the amino group", "Core levels of the products of the adsorption of SiH3(NiPr2) on the close-packed faces of bare metals, changing the metal"], "slab": "The slab was cut from the bulk crystal, with 4 atomic layers. The lowest 2 are held at the bulk's places. Here its cell has 64 Ta, Si, 17 H, 6 C and N in all, on 1.23 nm², which makes 0.81 of the added species per nm².", "definition": "A binding energy is the energy that takes one electron out of that atom's core shell, with the other electrons relaxed and the nuclei held, as in the main line of an X-ray photoelectron spectrum (XPS). It counts from the Fermi level. For a shift from a gas, the clean face's work function is added. A shift is this line less the other, so that a positive one is a higher binding energy. Its initial-state part is the change in the depth of the shell's Kohn–Sham level without a hole, and its final-state part is the rest, which is negative where the hole is better screened. Satellites, multiplets and vibrations are left out.", "method": "Plane-wave PAW DFT in VASP 6.6.1, in r²SCAN, RPBE and PBEsol, all on that one structure, with a cutoff of 450 eV, real-space projectors, Gaussian smearing of 0.15 eV, a shifted 3×3 mesh, and the Coulomb kernel cut off across the vacuum. The PAW files are Ta_pv, Si_GW, H, C and N_GW. Each energy is the difference of two self-consistent total energies, with and without the hole (ΔSCF). The hole is spherical and has no spin, and the rest of the core is frozen. The runs have no spin. The electron goes to the Fermi level. Our own classical correction, for a charge and its mirror image with the calculated dipole, takes out the repulsion of the hole's periodic images. Charges are Bader's, from critic2, and count the hole's own. They're only a rough guide to a shift, since a hole makes its atom's basin swell, and the border between two atoms of one element moves easily. So a species' gain of Bader electrons overstates what the hole draws from the slab, most of all where its atom is bonded to the surface. A bond here is a distance within about 0.4 Å of the sum of two covalent radii. For H that is 0.3 Å, so a line's fragment may be named without an H that bridges to the surface.", "scale": "The calculation gives only differences, so each functional is made to match one measured line of each element, which no shift depends on: Si 2p3/2 at 107.1 eV in SiH4 gas (our estimate from the 107.3 eV that Ozaki et al., 2016 give for Si 2p, which we take for the doublet's centre); N 1s at 405.52 eV in NH3 gas (as given by Jana and Herbert, 2023); C 1s at 290.84 eV in CH4 gas (as given by Wang and Chong, 2025); Ta 4f7/2 at 21.6 eV from the Fermi level in tantalum (as given by the X-Ray Data Booklet).", "known_errors": "Our lab check was on faces of metals, clean and with atoms or small molecules. r²SCAN missed 19 measured shifts of the substrate's own top atoms by 0.07 eV on average, or 20% of their mean size (RPBE by 0.06 eV and PBEsol by 0.06 eV), and by 0.1 at most, and had the right sign in 15 of the 15 of 0.2 eV or more. It missed 34 binding energies by 0.20 eV on average, or 0.05% (RPBE by 0.26 eV and PBEsol by 0.27 eV), and by 0.7 at most. In a change of those from one species or surface to another it missed by 0.29 eV, or 23% of the changes' mean size. That met our own marks. It had no case like this one, with such a species on this sort of substrate, so these values' errors may be larger. On the molecules by which we chose the PAW files, r²SCAN's shifts differed on average from those of all-electron PySCF, whose whole core relaxes, by 0.18 eV for Si (7%; 6 molecules; 0.11 eV in the final-state part alone), 0.04 eV for N (1%; 8 molecules; 0.02 eV in the final-state part alone), 0.05 eV for C (1%; 10 molecules; 0.03 eV in the final-state part alone) and 0.19 eV for Ta (6%; 3 molecules; 0.07 eV in the final-state part alone). In tests on Al, Cu or Ru, a line moved by 0.02 eV on average and 0.07 at most with the holes twice as far apart, at the same coverage (6 holes, in PBEsol); by 0.01 eV on average and 0.02 at most with a finer k-mesh (6 holes, in PBEsol); by 0.04 eV on average and 0.14 at most with a cutoff of 600 eV and exact projectors (6 holes, in r²SCAN). At the top of a tall species the holes' distance moved one by 0.11 eV. No thicker slab of a metal was tested. No shift of a surface species from a free molecule was checked against measurements, and such a one also has the error of the face's vacuum level. The lines are for this coverage, and include the field of the species in the other cells. In three PBEsol tests outside metals, a quarter of the coverage moved a line by 0.14 to 0.37 eV, or 14 to 27% of the species' change to the vacuum level. A line also depends on its structure: bonds 0.02 Å shorter moved one molecule's Hf 4f by 0.22 eV.", "substrate": {"about": "Its own lines are of a hole in a supercell of 64 atoms of the bulk crystal, at the slab's calculated lattice. The scales' crystals have lattices of their own, so even a pure metal's line can differ a little from the one that sets its scale.", "binding_energy_eV": {"Ta 4f7/2": {"r²SCAN": 21.57, "RPBE": 21.57, "PBEsol": 21.57}}, "clean_face's_work_function_eV": {"r²SCAN": 4.89, "RPBE": 4.66, "PBEsol": 4.88}, "work_function_with_the_species_in_r²SCAN_eV": 4.2}, "lines": [{"line": "Si 2p3/2", "atom": "Si1", "which_is": "Si in C6H14NSi, bonded to N, and to 4 Ta of the surface", "atoms_like_it_with_itself": 1, "bond_lengths_ang": {"N": [1.71], "surface Ta": [2.5, 2.53, 2.84, 2.85]}, "height_over_the_clean_face's_outermost_heavy_atom_ang": 1.8, "binding_energy_eV": {"r²SCAN": 98.48, "RPBE": 98.61, "PBEsol": 98.75}, "shifts": [{"from": "free SiH3(NiPr2)'s Si bonded to 3 H and N", "eV": {"r²SCAN": -3.04, "RPBE": -3.08, "PBEsol": -2.75}, "initial-state_part_in_r²SCAN_eV": 0.57, "final-state_part_in_r²SCAN_eV": -3.61}], "in_r²SCAN": {"bader_charge_without_and_with_the_hole_e": [0.2, -0.22], "species'_gain_of_bader_electrons_with_the_hole": 1.28, "correction_for_the_hole's_images_already_included_eV": 0.0}}, {"line": "N 1s", "atom": "N2", "which_is": "N in C6H14NSi, bonded to 2 C and Si", "atoms_like_it_with_itself": 1, "bond_lengths_ang": {"C": [1.47, 1.48], "Si": [1.71]}, "height_over_the_clean_face's_outermost_heavy_atom_ang": 3.5, "binding_energy_eV": {"r²SCAN": 397.47, "RPBE": 397.56, "PBEsol": 397.71}, "shifts": [{"from": "free SiH3(NiPr2)'s N bonded to 2 C and Si", "eV": {"r²SCAN": -1.27, "RPBE": -1.37, "PBEsol": -1.22}, "initial-state_part_in_r²SCAN_eV": 1.2, "final-state_part_in_r²SCAN_eV": -2.47}], "in_r²SCAN": {"bader_charge_without_and_with_the_hole_e": [-1.54, -1.34], "species'_gain_of_bader_electrons_with_the_hole": 0.78, "correction_for_the_hole's_images_already_included_eV": -0.07}}, {"line": "C 1s", "atom": "C3", "which_is": "C in C6H14NSi, bonded to H, N and 2 C", "atoms_like_it_with_itself": 2, "bond_lengths_ang": {"H": [1.1], "N": [1.48], "C": [1.52, 1.52]}, "height_over_the_clean_face's_outermost_heavy_atom_ang": 4.0, "doubt": "The hole draws much of an electron from the slab, although it lies over 4 Å above the surface. That state may be weak in a spectrum, whose main line would then lie higher.", "binding_energy_eV": {"r²SCAN": 285.29, "RPBE": 285.37, "PBEsol": 285.4}, "shifts": [{"from": "free SiH3(NiPr2)'s C bonded to H, N and 2 C", "eV": {"r²SCAN": -1.17, "RPBE": -1.25, "PBEsol": -1.14}, "initial-state_part_in_r²SCAN_eV": 0.69, "final-state_part_in_r²SCAN_eV": -1.86}], "in_r²SCAN": {"bader_charge_without_and_with_the_hole_e": [0.4, -0.72], "species'_gain_of_bader_electrons_with_the_hole": 0.62, "correction_for_the_hole's_images_already_included_eV": -0.12}}, {"line": "C 1s", "atom": "C4", "which_is": "C in C6H14NSi, bonded to 3 H and C", "atoms_like_it_with_itself": 4, "bond_lengths_ang": {"H": [1.09, 1.09, 1.09], "C": [1.52]}, "height_over_the_clean_face's_outermost_heavy_atom_ang": 4.8, "doubt": "With a hole in every cell the work function is under 2 eV, so the species probably draws too many electrons. In one such test, putting the holes twice as far apart cut those by 30%, and the line by 0.11 eV. The hole draws much of an electron from the slab, although it lies over 4 Å above the surface. That state may be weak in a spectrum, whose main line would then lie higher.", "binding_energy_eV": {"r²SCAN": 284.61, "RPBE": 284.73, "PBEsol": 284.67}, "shifts": [{"from": "free SiH3(NiPr2)'s C bonded to 3 H and C", "eV": {"r²SCAN": -0.8, "RPBE": -0.87, "PBEsol": -0.79}, "initial-state_part_in_r²SCAN_eV": 0.66, "final-state_part_in_r²SCAN_eV": -1.46}], "in_r²SCAN": {"bader_charge_without_and_with_the_hole_e": [0.07, -1.08], "species'_gain_of_bader_electrons_with_the_hole": 0.52, "range_of_the_like_atoms'_initial-state_shifts_from_this_one_eV": [-0.07, 0.02], "correction_for_the_hole's_images_already_included_eV": -0.22}}, {"line": "Ta 4f7/2", "atom": "Ta5", "which_is": "surface Ta bonded to H and 10 Ta, and to Si of the species", "atoms_like_it_with_itself": 1, "bond_lengths_ang": {"H": [2.01], "Ta": "2.75 to 3.60", "species Si": [2.5]}, "height_over_the_clean_face's_outermost_heavy_atom_ang": 0.1, "binding_energy_eV": {"r²SCAN": 21.85, "RPBE": 21.82, "PBEsol": 21.81}, "shifts": [{"from": "the substrate's own line", "eV": {"r²SCAN": 0.28, "RPBE": 0.26, "PBEsol": 0.25}, "initial-state_part_in_r²SCAN_eV": 0.29, "final-state_part_in_r²SCAN_eV": -0.01}], "in_r²SCAN": {"bader_charge_without_and_with_the_hole_e": [0.31, -0.47], "correction_for_the_hole's_images_already_included_eV": 0.0}}, {"line": "Ta 4f7/2", "atom": "Ta6", "which_is": "surface Ta bonded to H and 10 Ta, and to Si of the species", "atoms_like_it_with_itself": 1, "bond_lengths_ang": {"H": [2.05], "Ta": "2.82 to 3.37", "species Si": [2.84]}, "height_over_the_clean_face's_outermost_heavy_atom_ang": 0.1, "binding_energy_eV": {"r²SCAN": 22.19, "RPBE": 22.15, "PBEsol": 22.15}, "shifts": [{"from": "the substrate's own line", "eV": {"r²SCAN": 0.62, "RPBE": 0.58, "PBEsol": 0.58}, "initial-state_part_in_r²SCAN_eV": 0.72, "final-state_part_in_r²SCAN_eV": -0.1}], "in_r²SCAN": {"bader_charge_without_and_with_the_hole_e": [0.31, -0.42], "correction_for_the_hole's_images_already_included_eV": 0.0}}, {"line": "Ta 4f7/2", "atom": "Ta7", "which_is": "surface Ta bonded to 2 H and 10 Ta", "atoms_like_it_with_itself": 2, "bond_lengths_ang": {"H": [1.99, 2.02], "Ta": "2.80 to 3.29"}, "height_over_the_clean_face's_outermost_heavy_atom_ang": 0.0, "binding_energy_eV": {"r²SCAN": 22.06, "RPBE": 22.03, "PBEsol": 22.02}, "shifts": [{"from": "the substrate's own line", "eV": {"r²SCAN": 0.49, "RPBE": 0.46, "PBEsol": 0.45}, "initial-state_part_in_r²SCAN_eV": 0.56, "final-state_part_in_r²SCAN_eV": -0.07}], "in_r²SCAN": {"bader_charge_without_and_with_the_hole_e": [0.32, -0.4], "range_of_the_like_atoms'_initial-state_shifts_from_this_one_eV": [0.0, 0.1], "correction_for_the_hole's_images_already_included_eV": 0.0}}, {"line": "Ta 4f7/2", "atom": "Ta8", "which_is": "surface Ta bonded to 10 Ta, and to Si of the species", "atoms_like_it_with_itself": 1, "bond_lengths_ang": {"Ta": "2.73 to 3.60", "species Si": [2.53]}, "height_over_the_clean_face's_outermost_heavy_atom_ang": 0.0, "binding_energy_eV": {"r²SCAN": 21.68, "RPBE": 21.66, "PBEsol": 21.67}, "shifts": [{"from": "the substrate's own line", "eV": {"r²SCAN": 0.11, "RPBE": 0.1, "PBEsol": 0.1}, "initial-state_part_in_r²SCAN_eV": 0.14, "final-state_part_in_r²SCAN_eV": -0.03}], "in_r²SCAN": {"bader_charge_without_and_with_the_hole_e": [0.01, -0.75], "correction_for_the_hole's_images_already_included_eV": 0.0}}, {"line": "Ta 4f7/2", "atom": "Ta9", "which_is": "surface Ta bonded to 10 Ta, and to Si of the species", "atoms_like_it_with_itself": 1, "bond_lengths_ang": {"Ta": "2.82 to 3.33", "species Si": [2.85]}, "height_over_the_clean_face's_outermost_heavy_atom_ang": 0.1, "binding_energy_eV": {"r²SCAN": 22.07, "RPBE": 22.04, "PBEsol": 22.05}, "shifts": [{"from": "the substrate's own line", "eV": {"r²SCAN": 0.51, "RPBE": 0.47, "PBEsol": 0.48}, "initial-state_part_in_r²SCAN_eV": 0.64, "final-state_part_in_r²SCAN_eV": -0.13}], "in_r²SCAN": {"bader_charge_without_and_with_the_hole_e": [0.11, -0.61], "correction_for_the_hole's_images_already_included_eV": 0.0}}, {"line": "Ta 4f7/2", "atom": "Ta10", "which_is": "surface Ta bonded to H and 10 Ta", "atoms_like_it_with_itself": 3, "bond_lengths_ang": {"H": [2.01], "Ta": "2.76 to 3.33"}, "height_over_the_clean_face's_outermost_heavy_atom_ang": 0.0, "binding_energy_eV": {"r²SCAN": 21.87, "RPBE": 21.85, "PBEsol": 21.85}, "shifts": [{"from": "the substrate's own line", "eV": {"r²SCAN": 0.3, "RPBE": 0.28, "PBEsol": 0.29}, "initial-state_part_in_r²SCAN_eV": 0.4, "final-state_part_in_r²SCAN_eV": -0.1}], "in_r²SCAN": {"bader_charge_without_and_with_the_hole_e": [0.05, -0.64], "range_of_the_like_atoms'_initial-state_shifts_from_this_one_eV": [-0.02, 0.12], "correction_for_the_hole's_images_already_included_eV": 0.0}}], "agreement_of_the_functionals": {"shifts_whose_sign_they_agree_on": 9, "shifts_whose_sign_they_disagree_on": 0, "other_shifts_within_0.1_eV_of_zero_in_one_or_more": 1, "their_mean_span": "0.08 eV, or 10% of the shifts' mean size"}, "clean_face's_top_atoms'_binding_energies_in_r²SCAN_eV": ["Ta bonded to 10 Ta, 0.0 Å deep: 21.91", "Ta bonded to 14 Ta, 2.2 Å deep: 21.58"], "structure": {"about": "In Å, with z along the outward normal. The atoms with lines are numbered, and the rest of the species and the slab's nearest atoms follow.", "cell_ang": [[11.41, 0.0, 0.0], [-3.803, 10.757, 0.0], [0.0, 0.0, 23.0]], "atoms": ["Si1 0.00 0.00 0.00", "N2 0.08 0.15 1.70", "C3 0.90 1.25 2.25", "C4 2.10 0.74 3.03", "Ta5 -1.07 -1.47 -1.73", "Ta6 1.84 -1.37 -1.67", "Ta7 -2.83 -4.02 -1.74", "Ta8 1.05 1.44 -1.79", "Ta9 -1.86 1.32 -1.71", "Ta10 -3.91 -1.30 -1.78", "C 0.05 2.24 3.05", "C -0.61 -0.72 2.67", "C -2.12 -0.52 2.61", "C -0.23 -2.18 2.47", "H 1.80 0.17 3.91", "H 2.71 0.09 2.39", "H 2.72 1.57 3.36", "H 1.28 1.80 1.37", "H -0.37 1.78 3.94", "H -0.76 2.63 2.44", "H 0.67 3.08 3.38", "H -0.26 -0.42 3.66", "H -2.51 -0.84 1.64", "H -2.39 0.52 2.75", "H -2.62 -1.12 3.39", "H 0.85 -2.32 2.52", "H -0.70 -2.81 3.24", "H -0.58 -2.54 1.50", "H -1.46 -5.00 -0.67", "H -2.57 -2.32 -0.69", "H 1.57 -3.14 -0.67", "Ta 1.94 2.69 -4.05", "Ta -1.90 -2.71 -4.03", "Ta -6.68 -1.36 -1.76", "Ta -4.76 -2.69 -4.02", "Ta -2.85 0.01 -4.00", "Ta 0.05 4.04 -1.76", "Ta 3.84 1.33 -1.78", "Ta 0.96 -2.70 -3.99", "Ta -0.94 2.68 -4.00", "Ta -3.78 -5.38 -4.02", "Ta -4.79 1.39 -1.75", "Ta -2.80 3.99 -1.78", "Ta 0.01 -0.02 -3.99", "Ta -5.68 -4.05 -1.76", "Ta -1.87 -6.70 -1.74", "Ta 0.08 -4.10 -1.68", "Ta 2.86 -0.02 -4.00", "Ta 2.94 -4.06 -1.77", "Ta -5.71 0.00 -4.01", "Ta 2.89 4.03 -1.78", "Ta -0.92 -5.39 -4.00"]}, "run_times": ["the ground state of a slab in VASP, in PBEsol and then RPBE and then r²SCAN (89 atoms): 2,715 s on 16 vCPUs (AMD EPYC).", "a core hole of a slab in VASP, in PBEsol and then RPBE and then r²SCAN, 10 runs (89 atoms): 1,756 to 7,612 s each on 16 vCPUs (AMD EPYC, Intel Xeon)."]}